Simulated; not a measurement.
{"formula": "Ge2SbSe3", "space_group": "P2_1/m", "property": "band gap", "method": {"name": "HSE06, without phonons or spin–orbit coupling, but for the values that name the coupling", "program": "dft", "known_error": "In our tests HSE06 closed several narrow gaps, of up to 0.3 eV, and an optical one of 0.75 eV. A zero can also be false where the real crystal has a lower symmetry."}, "notes": ["The calculation keeps the crystal's symmetry, so it could miss a gap that needs orbitals or charges to order, or atoms to pair."], "values": {"band_gap_eV": 0.0, "band_gap_with_spin_orbit_eV": 0.0}, "structure": {"cell": {"a": 7.887, "b": 3.71, "c": 10.625, "beta": 90.06}, "sites": [["Ge", "2e", 0.0001, 0.25, 0.1406], ["Ge", "2e", 0.6417, 0.25, 0.4587], ["Sb", "2e", 0.7456, 0.25, 0.7156], ["Se", "2e", 0.1672, 0.25, 0.5924], ["Se", "2e", 0.1873, 0.25, 0.9474], ["Se", "2e", 0.4771, 0.25, 0.2287]], "relaxed_in": "r²SCAN+rVV10", "starting_structure": "a calculated one from the Alexandria database"}, "ground_state": {"method": "r²SCAN+rVV10", "program": "dft", "energy_above_hull_meV_per_atom": 93, "band_gap_eV": 0.0, "band_gap_with_spin_orbit_eV": 0.0, "magnetic_order": "none"}, "notes_on_the_results": {"notes": ["When HSE06 is made self-consistent with spin–orbit coupling, there is still no gap."]}, "run_times": {"this_property": ["HSE06 single point with band energies (12 atoms, 48 k-points, bands at 3 k-points): 3.4 min on 16 vCPUs (AMD EPYC).", "r²SCAN+SOC single point with band energies (12 atoms, 100 k-points, with a search for the band edges over many further k-points): 26 s on 16 vCPUs (AMD EPYC).", "HSE06+SOC single point (12 atoms, 48 k-points): 14 min on 32 vCPUs (AMD EPYC).", "r²SCAN single point (12 atoms, 30 k-points): 13 s on 4 vCPUs (AMD EPYC).", "r²SCAN single point (12 atoms, 280 k-points): 12 s on 16 vCPUs (AMD EPYC).", "r²SCAN single point with band energies (12 atoms, 144 k-points, bands at 216 k-points): 22 s on 16 vCPUs (AMD EPYC).", "Together these used 8.5 vCPU-hours."]}}